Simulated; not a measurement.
{"formula": "FeRhIrPt", "space_group": "Pmmm", "property": "electric field gradients and quadrupole couplings", "method": {"name": "r²SCAN", "program": "dft", "known_error": "These runs use the DFT code's usual PAW data, as the ground state did."}, "notes": ["The gradients are for atoms at rest. Vzz is the tensor's principal value of largest size. A coupling is the size of eQVzz/h, for the isotope's tabulated quadrupole moment Q (Stone, IAEA, INDC(NDS)-0833, 2021).", "Spin–orbit coupling is left out, which can move the gradients at and beside Ir and Pt. In our tests it moved some heavy elements' by next to nothing, and Bi's in Bi₂Se₃ by over half.", "We haven't compared a gradient at Pt with measurement, so the known error doesn't cover it.", "The gradients are those of the magnetic state, whose order, uneven filling of the orbitals or slight distortion can give a site a gradient or an asymmetry that the structure's symmetry forbids. Where it makes a site's atoms differ, the largest is given. An NQR line leaves out the hyperfine field of that order, which would split it.", "The remaining notes are on the crystal's structure and ground state.", "r²SCAN puts the magnetic metals Cr, Fe and Co too low in energy beside many of their compounds, so one that has been made can seem unstable, most of all where that element is among its competing phases.", "r²SCAN can give a metal moments that are too large, or that the real one lacks, and can choose the wrong order."], "caution": "Some of these results are doubtful; see the notes after them.", "structure": {"cell": {"a": 3.762, "b": 3.825, "c": 3.875}, "sites": [["Fe", "1a", 0, 0, 0], ["Rh", "1d", 0.5, 0, 0.5], ["Ir", "1f", 0.5, 0.5, 0], ["Pt", "1g", 0, 0.5, 0.5]], "relaxed_in": "r²SCAN", "starting_structure": "a calculated one from the Alexandria database"}, "values": {"sites": {"Fe": {"Vzz_1e21_V_per_m2": -1.02, "asymmetry": 0.91}, "Rh": {"Vzz_1e21_V_per_m2": -1.81, "asymmetry": 0.17}, "Ir": {"Vzz_1e21_V_per_m2": -5.83, "asymmetry": 0.59, "Vzz_axis": "along c", "isotope": "191Ir", "quadrupole_coupling_size_MHz": 115, "highest_NQR_line_MHz": 60.8}, "Pt": {"Vzz_1e21_V_per_m2": -6.1, "asymmetry": 0.64}}}, "ground_state": {"method": "r²SCAN", "program": "dft", "energy_above_hull_meV_per_atom": 32, "magnetic_order": "antiferromagnetic", "kind_of_order_is_decided_in_this_method": false}, "notes_on_the_results": {"notes": ["By Löwdin's projections in the DFT code, Ir's d orbitals hold 8.02 electrons, and dxy + dx²−y² − (dxz + dyz)/2 − dz² is +0.08, with z along the axis of Vzz. These counts move charge from anions to cations, so they compare only between sites with like neighbours, and to about 0.03 electron. A positive imbalance makes Vzz more positive, but uneven p orbitals, which aren't counted, often outweigh it.", "The gradient at Pt is what is left of large parts that cancel.", "The gradient at Ir is less sure than the known error says.", "At Fe, Rh and Pt, a coarser mesh of k-points may change the gradient by up to a quarter, or by 0.04 × 10²¹ V/m² where it is small.", "Where the asymmetry is near 1, Vzz's sign and axis say little.", "The remaining notes are on the crystal's structure and ground state.", "The magnetic order is undecided, since the lowest states are too close to rank with confidence."]}, "run_times": {"this_property": ["r²SCAN single point with electric field gradients (8 atoms, 3,564 k-points, spin-polarised): 57 s on 16 vCPUs (Intel Xeon).", "r²SCAN single point with electric field gradients on a coarser k-mesh as a check (8 atoms, 1,728 k-points, spin-polarised): 55 s on 16 vCPUs (Intel Xeon).", "r²SCAN single point (8 atoms, 1,872 k-points, spin-polarised): 39 s on 16 vCPUs (AMD EPYC).", "Together these used 40 vCPU-minutes."]}}